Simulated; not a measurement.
{"formula": "CaNiSi2O6", "space_group": "C2/c", "property": "infrared spectrum", "method": {"name": "r²SCAN+U (U = 2.4 eV on Ni), from the harmonic vibrations at Γ and the Born charges, with those charges from Berry phases, and with the electronic permittivity in HSE06", "program": "dft", "known_error": "In our tests of r²SCAN on 200 measured infrared and Raman lines of 41 crystals, half of the frequencies were within 1.6% and nine in ten within 7%, soft ones worst, but no intensity was compared with a measurement; none of those tests was on a magnet."}, "notes": ["In our tests HSE06's electronic permittivity was 5% below the measured one in MnO, and 7 to 25% below PBEsol+U's in four oxides.", "By symmetry, the optical modes are 14Ag + 16Bg, seen in Raman spectra alone; and 13Au + 14Bu, seen in infrared spectra alone.", "The lines are at their harmonic, transverse frequencies. Stability away from Γ wasn't calculated. Intensities are areas, averaged over directions and for a mole of the formula as it's written. A relative one has the largest as 100, and is null where symmetry forbids the line. Brackets give the direction of the field that is absorbed. Only the main shares of the kinetic energy are given. A line with no motion named may still stretch bonds.", "The remaining notes are on the crystal's structure and ground state.", "In our tests on oxides of divalent Mn or Ni, the gap in r²SCAN with a U was mostly too narrow, by up to 1.8 eV.", "r²SCAN+U can choose the wrong magnetic order, or give one to a crystal that really has none."], "caution": "Some of these results are doubtful; see the notes after them.", "structure": {"cell": {"a": 9.762, "b": 8.891, "c": 5.24, "beta": 105.93}, "sites": [["Ca", "4e", 0, 0.2023, 0.25], ["Ni", "4e", 0, 0.5908, 0.25], ["Si", "8f", 0.2128, 0.0931, 0.7718], ["O", "8f", 0.1161, 0.413, 0.1431], ["O", "8f", 0.1395, 0.2511, 0.6799], ["O", "8f", 0.1485, 0.0186, 0.0064]], "relaxed_in": "r²SCAN+U (U = 2.4 eV on Ni)", "starting_structure": "a measured one from the Crystallography Open Database"}, "values": {"infrared_active_lines": 27, "strongest_line_cm-1": 873, "its_intensity_km_per_mol": 1068, "total_intensity_km_per_mol": 7010, "highest_polar_longitudinal_frequency_cm-1": 1128, "lines": [{"frequency_cm-1": 112, "symmetry": "Bg", "relative_intensity": null, "raman_active": true, "kinetic_energy": "Ca 72%"}, {"frequency_cm-1": 125, "symmetry": "Bu (⊥ b)", "relative_intensity": 10, "raman_active": false, "kinetic_energy": "Ca 54%, O 28%, Ni 15%"}, {"frequency_cm-1": 136, "symmetry": "Ag", "relative_intensity": null, "raman_active": true, "kinetic_energy": "O 70%, Si 29%"}, {"frequency_cm-1": 161, "symmetry": "Bg", "relative_intensity": null, "raman_active": true, "kinetic_energy": "O 68%, Si 15%"}, {"frequency_cm-1": 163, "symmetry": "Bu (⊥ b)", "relative_intensity": 1, "raman_active": false, "kinetic_energy": "O 63%"}, {"frequency_cm-1": 173, "symmetry": "Ag", "relative_intensity": null, "raman_active": true, "kinetic_energy": "Ca 60%, O 24%, Si 15%"}, {"frequency_cm-1": 175, "symmetry": "Bg", "relative_intensity": null, "raman_active": true, "kinetic_energy": "Ni 39%, O 24%, Ca 21%"}, {"frequency_cm-1": 189, "symmetry": "Au (∥ b)", "relative_intensity": 4, "raman_active": false, "kinetic_energy": "O 52%, Ni 36%"}, {"frequency_cm-1": 197, "symmetry": "Ag", "relative_intensity": null, "raman_active": true, "kinetic_energy": "Ni 78%"}, {"frequency_cm-1": 199, "symmetry": "Bg", "relative_intensity": null, "raman_active": true, "kinetic_energy": "Ca 48%, Ni 36%"}, {"frequency_cm-1": 220, "symmetry": "Au (∥ b)", "relative_intensity": 15, "raman_active": false, "kinetic_energy": "Ca 73%, O 16%"}, {"frequency_cm-1": 237, "symmetry": "Bu (⊥ b)", "relative_intensity": 0, "raman_active": false, "kinetic_energy": "Ni 48%, Ca 35%, O 15%"}, {"frequency_cm-1": 240, "symmetry": "Ag", "relative_intensity": null, "raman_active": true, "kinetic_energy": "O 68%, Si 29%"}, {"frequency_cm-1": 243, "symmetry": "Bg", "relative_intensity": null, "raman_active": true, "kinetic_energy": "Ni 67%, O 19%"}, {"frequency_cm-1": 257, "symmetry": "Bu (⊥ b)", "relative_intensity": 13, "raman_active": false, "kinetic_energy": "O 50%, Ni 40%"}, {"frequency_cm-1": 276, "symmetry": "Bu (⊥ b)", "relative_intensity": 11, "raman_active": false, "kinetic_energy": "O 65%, Ca 19%"}, {"frequency_cm-1": 282, "symmetry": "Ag", "relative_intensity": null, "raman_active": true, "kinetic_energy": "O 55%, Ca 16%"}, {"frequency_cm-1": 286, "symmetry": "Au (∥ b)", "relative_intensity": 4, "raman_active": false, "kinetic_energy": "O 52%, Ni 36%"}, {"frequency_cm-1": 299, "symmetry": "Bg", "relative_intensity": null, "raman_active": true, "kinetic_energy": "O 49%, Ca 25%, Ni 20%"}, {"frequency_cm-1": 306, "symmetry": "Bu (⊥ b)", "relative_intensity": 27, "raman_active": false, "kinetic_energy": "O 45%, Ca 33%, Si 16%"}, {"frequency_cm-1": 313, "symmetry": "Au (∥ b)", "relative_intensity": 0, "raman_active": false, "kinetic_energy": "O 86%"}, {"frequency_cm-1": 319, "symmetry": "Ag", "relative_intensity": null, "raman_active": true, "kinetic_energy": "O 84%"}, {"frequency_cm-1": 330, "symmetry": "Bg", "relative_intensity": null, "raman_active": true, "kinetic_energy": "O 82%"}, {"frequency_cm-1": 353, "symmetry": "Ag", "relative_intensity": null, "raman_active": true, "kinetic_energy": "O 82%"}, {"frequency_cm-1": 354, "symmetry": "Bg", "relative_intensity": null, "raman_active": true, "kinetic_energy": "O 82%"}, {"frequency_cm-1": 356, "symmetry": "Bu (⊥ b)", "relative_intensity": 13, "raman_active": false, "kinetic_energy": "O 66%, Si 18%"}, {"frequency_cm-1": 367, "symmetry": "Au (∥ b)", "relative_intensity": 2, "raman_active": false, "kinetic_energy": "O 98%"}, {"frequency_cm-1": 384, "symmetry": "Bg", "relative_intensity": null, "raman_active": true, "kinetic_energy": "O 75%, Si 16%"}, {"frequency_cm-1": 388, "symmetry": "Ag", "relative_intensity": null, "raman_active": true, "kinetic_energy": "O 86%"}, {"frequency_cm-1": 411, "symmetry": "Bu (⊥ b)", "relative_intensity": 0, "raman_active": false, "kinetic_energy": "O 92%"}, {"frequency_cm-1": 416, "symmetry": "Au (∥ b)", "relative_intensity": 6, "raman_active": false, "kinetic_energy": "O 64%, Si 29%"}, {"frequency_cm-1": 438, "symmetry": "Bg", "relative_intensity": null, "raman_active": true, "kinetic_energy": "O 63%, Si 30%"}, {"frequency_cm-1": 444, "symmetry": "Bu (⊥ b)", "relative_intensity": 89, "raman_active": false, "kinetic_energy": "O 69%, Si 28%"}, {"frequency_cm-1": 460, "symmetry": "Au (∥ b)", "relative_intensity": 28, "raman_active": false, "kinetic_energy": "O 74%, Si 24%"}, {"frequency_cm-1": 495, "symmetry": "Bu (⊥ b)", "relative_intensity": 6, "raman_active": false, "kinetic_energy": "O 67%, Si 30%"}, {"frequency_cm-1": 497, "symmetry": "Au (∥ b)", "relative_intensity": 25, "raman_active": false, "kinetic_energy": "O 79%, Si 21%"}, {"frequency_cm-1": 501, "symmetry": "Ag", "relative_intensity": null, "raman_active": true, "kinetic_energy": "O 76%, Si 24%"}, {"frequency_cm-1": 508, "symmetry": "Bg", "relative_intensity": null, "raman_active": true, "kinetic_energy": "O 98%"}, {"frequency_cm-1": 514, "symmetry": "Au (∥ b)", "relative_intensity": 0, "raman_active": false, "kinetic_energy": "O 98%"}, {"frequency_cm-1": 521, "symmetry": "Ag", "relative_intensity": null, "raman_active": true, "kinetic_energy": "O 69%, Si 29%"}, {"frequency_cm-1": 547, "symmetry": "Bg", "relative_intensity": null, "raman_active": true, "kinetic_energy": "O 72%, Si 23%"}, {"frequency_cm-1": 625, "symmetry": "Bu (⊥ b)", "relative_intensity": 17, "raman_active": false, "kinetic_energy": "O 62%, Si 36%"}, {"frequency_cm-1": 664, "symmetry": "Ag", "relative_intensity": null, "raman_active": true, "kinetic_energy": "O 69%, Si 29%"}, {"frequency_cm-1": 681, "symmetry": "Au (∥ b)", "relative_intensity": 4, "raman_active": false, "kinetic_energy": "Si 85%, O 15%", "motion": "stretches Si–O"}, {"frequency_cm-1": 714, "symmetry": "Bg", "relative_intensity": null, "raman_active": true, "kinetic_energy": "Si 79%, O 20%", "motion": "stretches Si–O"}, {"frequency_cm-1": 873, "symmetry": "Bu (⊥ b)", "relative_intensity": 100, "raman_active": false, "kinetic_energy": "O 80%, Si 20%", "motion": "stretches Si–O"}, {"frequency_cm-1": 875, "symmetry": "Ag", "relative_intensity": null, "raman_active": true, "kinetic_energy": "O 80%, Si 20%", "motion": "stretches Si–O"}, {"frequency_cm-1": 899, "symmetry": "Bg", "relative_intensity": null, "raman_active": true, "kinetic_energy": "O 82%, Si 18%", "motion": "stretches Si–O"}, {"frequency_cm-1": 903, "symmetry": "Au (∥ b)", "relative_intensity": 23, "raman_active": false, "kinetic_energy": "O 82%, Si 18%", "motion": "stretches Si–O"}, {"frequency_cm-1": 951, "symmetry": "Bu (⊥ b)", "relative_intensity": 90, "raman_active": false, "kinetic_energy": "O 65%, Si 35%", "motion": "stretches Si–O"}, {"frequency_cm-1": 970, "symmetry": "Au (∥ b)", "relative_intensity": 37, "raman_active": false, "kinetic_energy": "O 87%", "motion": "stretches Si–O"}, {"frequency_cm-1": 980, "symmetry": "Bg", "relative_intensity": null, "raman_active": true, "kinetic_energy": "O 84%, Si 15%", "motion": "stretches Si–O"}, {"frequency_cm-1": 1010, "symmetry": "Ag", "relative_intensity": null, "raman_active": true, "kinetic_energy": "O 70%, Si 30%", "motion": "stretches Si–O"}, {"frequency_cm-1": 1023, "symmetry": "Ag", "relative_intensity": null, "raman_active": true, "kinetic_energy": "O 55%, Si 45%", "motion": "stretches Si–O"}, {"frequency_cm-1": 1028, "symmetry": "Bg", "relative_intensity": null, "raman_active": true, "kinetic_energy": "O 56%, Si 44%", "motion": "stretches Si–O"}, {"frequency_cm-1": 1036, "symmetry": "Bu (⊥ b)", "relative_intensity": 66, "raman_active": false, "kinetic_energy": "O 58%, Si 42%", "motion": "stretches Si–O"}, {"frequency_cm-1": 1047, "symmetry": "Au (∥ b)", "relative_intensity": 62, "raman_active": false, "kinetic_energy": "O 58%, Si 42%", "motion": "stretches Si–O"}]}, "ground_state": {"method": "r²SCAN+U", "program": "dft", "energy_above_hull_meV_per_atom": 0, "magnetic_order": "antiferromagnetic"}, "notes_on_the_results": {"notes": ["The second strongest line, at 951 cm⁻¹, is 90% as strong as the strongest, so a small error could make them change places.", "The Born charges, as means over directions and each element's atoms, are 2.46 for Ca, 2.10 for Ni, 3.29 for Si and −1.86 for O."]}, "run_times": {"this_property": ["r²SCAN+U finite-difference Γ-point phonons with their ground state (40 atoms, 24 k-points, spin-polarised): 3.8 min on one H100 GPU.", "r²SCAN+U single point with Berry-phase polarisation, 13 runs (40 atoms, 45 k-points, spin-polarised): 2.0 to 5.3 min each on 16 vCPUs, summing to 45 min.", "r²SCAN+U single point with Berry-phase polarisation, 18 runs (40 atoms, 45 k-points, spin-polarised): 24 to 26 s each on one H100 GPU, summing to 7.4 min.", "HSE06 single point (40 atoms, 6 k-points, spin-polarised): 17 s on 16 vCPUs (AMD EPYC).", "HSE06 DFPT permittivity and Born charges with their ground state (40 atoms, 6 k-points, spin-polarised): 8.4 min on 32 vCPUs (AMD EPYC).", "Together these used 17 vCPU-hours and 11 min of an H100."]}}